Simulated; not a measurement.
{"material": "amorphous Si₁₉As₉Sb₇Se₆₅", "family": "infrared chalcogenide glasses", "design": {"base": "Se", "second": "As", "second_percent": 9, "third": "Sb", "third_percent": 7, "fourth": "Si", "fourth_percent": 19}, "nominal_atomic_percent": {"As": 9.0, "Sb": 7.0, "Se": 65.0, "Si": 19.0}, "method": "A learned potential (a NEP) cooled 6 melts of about 100 atoms (starting temperature 1200 K) at 0.7 K/ps, under 0.3 GPa, and another, PET-MAD, annealed them. r²SCAN+rVV10 then relaxed each glass's atoms and volume at 0 K. The melts were cooled under a load, which was chosen to bring six trial glasses near their measured densities. So fast a quench leaves more disorder than a real glass has, and the composition may really crystallise or unmix. VASP then calculated the cells in r²SCAN+rVV10 at one k-point, without spin. A cell counts as relaxed if no force is over 0.15 eV/Å. A learned potential proposes how the ions follow a strain or a field, and directions in which it slides are pinned. That can leave one cell's modulus a fifth too high. The moduli are Voigt's averages, an upper bound. Neighbours are counted within 0.4 Å of the sum of their covalent radii but not across four-membered rings, and their means are over the atoms. The mean bond length averages each kind of bond's median. The formation energy is from the elements' crystals and molecules, whose runs had their own cutoff and k-meshes, with no correction. The electrons' responses are plain r²SCAN's. The spectrum is of independent electrons on a finer mesh, with the empty bands raised by HSE06's shift. Tauc's line is fitted where α is 100,000 to 400,000 per cm. The index is at 1550 nm, from that spectrum alone. The index leaves out the defects' absorption, below the Tauc gap or under 0.25 eV in r²SCAN. A nearly gapless cell's index can be a fifth from the others'.", "check_against_measurements": {"summary": "Against measurements on chalcogenide films and glasses, this method's mean error, and its root-mean-square error in a change, were: density 3% low and 4% (32 cases, and 1 with no value); Young's modulus 14% low and 20% (32 cases); index 7% high and 11% (18 cases); dielectric constant κ 4% high and 24% (8 cases, and 2 with no value); Tauc gap 22% low and 29% (27 cases). Over amorphous materials of all sorts, they were 1% high and 2% for 50 bond lengths, and 1% high and 13% for 53 coordination numbers. Between like materials the Tauc gap did no better than predicting no change. There were too few cases to judge dielectric constant κ. No formation energy or thermal conductivity was compared.", "properties": {"density": {"bar": "met", "least_change_taken_as_resolved": "10%"}, "Young's modulus": {"bar": "missed, with an error in a change of 20%, against a bar of 13% and 44% for predicting no change", "least_change_taken_as_resolved": "22%"}, "refractive index": {"bar": "missed, with an error in a change of 11%, against a bar of 3.5% and 22% for predicting no change", "least_change_taken_as_resolved": "13%"}, "mean bond length": {"bar": "missed, with an error in a change of 2.7% among films, against a bar of 2% and 22% for predicting no change", "least_change_taken_as_resolved": "4%"}, "mean coordination number": {"bar": "missed, with an error in a change of 13% (15% among films), against a bar of 10% and 69% for predicting no change", "least_change_taken_as_resolved": "17%"}}, "failed": {"Tauc gap, between like materials": "an error in a change of 29%, against a bar of 9% and 24% for predicting no change"}}, "remarks": ["Tauc's line is fitted to the cells' mean r²SCAN spectrum of independent electrons, raised by that much, where α is 100,000 to 400,000 cm⁻¹."], "density_g_per_cm3": {"mean": 3.869, "standard_error": 0.02, "cells": 6}, "youngs_modulus_gpa": {"mean": 12.22, "standard_error": 0.817, "cells": 6}, "refractive_index": {"mean": 2.414, "standard_error": 0.014, "cells": 4}, "static_dielectric_constant": {"mean": 9.668, "standard_error": 0.588, "cells": 2}, "tauc_gap_ev": {"mean": 2.014, "standard_error": 0.029, "cells": 4}, "mean_coordination": {"mean": 2.55, "standard_error": 0.004, "cells": 6}, "mean_bond_length_angstrom": {"mean": 2.377, "standard_error": 0.002, "cells": 6}, "formation_energy_ev_per_atom": {"mean": -0.279, "standard_error": 0.003, "cells": 6}, "reuss_lower_bound_on_youngs_modulus_gpa": 9.318, "neighbours": {"As": {"As": {"number": 0.148, "median_distance_angstrom": 2.539}, "Se": {"number": 2.852, "median_distance_angstrom": 2.429}, "Si": {"number": 0.037, "median_distance_angstrom": 2.405}}, "Sb": {"Se": {"number": 3.095, "median_distance_angstrom": 2.629}}, "Se": {"As": {"number": 0.395, "median_distance_angstrom": 2.429}, "Sb": {"number": 0.333, "median_distance_angstrom": 2.629}, "Se": {"number": 0.108, "median_distance_angstrom": 2.362}, "Si": {"number": 1.164, "median_distance_angstrom": 2.287}}, "Si": {"Se": {"number": 3.982, "median_distance_angstrom": 2.287}}}, "spectrum": {"note": "Near and below the gap it includes the defect states that so fast a quench leaves.", "photon_energy_ev": [1.0, 1.5, 2.0, 2.5, 3.0, 3.5, 4.0, 4.5, 5.0], "epsilon_2": [1.397, 0.457, 0.3, 1.152, 3.144, 5.17, 6.345, 6.749, 6.667]}, "notes_on_the_results": {"remarks": ["Cell 3 gave no response to a field. Its gap in r²SCAN is under 0.25 eV, which is too narrow for a finite field.", "Cell 4 gave no response to a field. Its gap in r²SCAN is under 0.25 eV, which is too narrow for a finite field.", "HSE06's highest filled and lowest empty levels at Γ, which may be a defect's, lie 1.92, 0.65, 0.12, 0.20 eV apart in the cells. It puts the six levels on each side of the gap 0.48 eV further apart, on average, than r²SCAN does.", "The cells' own indices are 2.399, 2.384, 2.449, 2.423, and those cells' mean density is 3.883 g/cm³."]}, "run_times": ["melt and quench on a learned NEP in LAMMPS, and an anneal on PET-MAD-S 1.6, 6 runs (100 atoms): 1,843 to 1,908 s each on 4 vCPUs (AMD EPYC).", "r²SCAN+rVV10 relaxation in VASP, 6 runs (100 atoms): 409 to 907 s each on 16 vCPUs (AMD EPYC, Intel Xeon).", "r²SCAN response to a field in VASP, 2 runs (100 atoms): 2,083 to 4,744 s each on 16 vCPUs (AMD EPYC).", "r²SCAN+rVV10 force constants in VASP, 2 runs (100 atoms): 744 to 2,122 s each on 16 vCPUs (AMD EPYC).", "r²SCAN+rVV10 elastic constants in VASP, 6 runs (100 atoms): 888 to 1,403 s each on 16 vCPUs (AMD EPYC, Intel Xeon).", "HSE06 levels in VASP, 4 runs (100 atoms): 159 to 1,822 s each on 16 vCPUs (AMD EPYC, Intel Xeon).", "r²SCAN optical spectrum in VASP, 4 runs (100 atoms): 529 to 1,355 s each on 16 vCPUs (AMD EPYC, Intel Xeon).", "r²SCAN response to a field in VASP, with no result, 2 runs: 99 to 112 s each on 16 vCPUs (AMD EPYC)."]}